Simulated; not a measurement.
{"formula": "AlMo4S8", "space_group": "R3m", "property": "refractive index and optical absorption", "method": {"name": "r²SCAN by independent particles, moved to HSE06's gap, without excitons, local fields, phonons or spin–orbit coupling", "program": "dft", "known_error": "We have no test on magnets, and in our tests on 54 other crystals with direct gaps over 1.2 eV, it missed the refractive index measured below the gap by 3% on average."}, "notes": ["The onsets share the error of HSE06's gap. We have no test on such magnets, and in our tests on 44 magnetic insulators of 3d metals HSE06 missed the measured gap by 0.7 eV on average.", "Coordinates of k are in the reciprocal axes of the conventional cell.", "The remaining notes are on the crystal's structure and ground state.", "r²SCAN can choose the wrong magnetic order, or give one to a crystal that really has none."], "caution": "Some of these results are doubtful; see the notes after them.", "values": {"refractive_index_at_long_wavelengths": 3.3, "electronic_permittivity": 10.9, "refractive_index_at_589_nm": 3.55, "refractive_index_at_589_nm_by_polarisation": {"across c": 3.57, "along c": 3.51}, "birefringence_at_long_wavelengths": 0.002, "birefringence_at_589_nm": 0.059, "abbe_number": null, "onset_of_direct_absorption_at_1_per_μm_eV": 1.11, "onset_above_band_gap_eV": 0.11, "onset_of_direct_absorption_at_10_per_μm_eV": 1.35, "direct_absorption_at_589_nm_per_μm": 9.5, "efficiency_of_an_ideal_solar_cell_0.5_μm_thick_by_direct_absorption_percent": 21.3}, "structure": {"cell": {"a": 6.96, "c": 16.756}, "sites": [["Al", "3a", 0, 0, 0], ["Mo", "3a", 0, 0, 0.403], ["Mo", "9b", 0.1959, 0.8041, 0.2011], ["S", "3a", 0, 0, 0.1354], ["S", "3a", 0, 0, 0.6322], ["S", "9b", 0.179, 0.821, 0.9575], ["S", "9b", 0.1793, 0.8207, 0.4582]], "relaxed_in": "r²SCAN", "starting_structure": "a measured one from the Crystallography Open Database"}, "ground_state": {"method": "r²SCAN", "program": "dft", "energy_above_hull_meV_per_atom": 0, "magnetic_order": "ferromagnetic", "kind_of_order_is_decided_in_this_method": false}, "notes_on_the_results": {"notes": ["Every transition is moved up by 0.68 eV, which makes the least direct gap 1.11 eV, as in HSE06. The band gap in HSE06 is 1.00 eV, and without phonons nothing is absorbed between the two.", "The transition across r²SCAN's least direct gap, at a point near k = (0.35, 0.3, 0.5), is weak: its Kane energy 2|p|²/m is 0.02 eV, as a mean over polarisations (0.02 across c and 0.01 along c). The first transition at that point whose mean Kane energy is 1 eV or more lies 2.49 eV higher.", "Up to 8 eV, the mean ε₂, smoothed, has 5 peaks, of which the lowest in energy and the most prominent are 3.8 at 1.4 eV, 9.6 at 3.1 eV, 14 at 4.5 eV and 13 at 6.4 eV.", "Light of 589 nm lies above the direct gap, so the index there is the real part of a complex one, which we haven't tested and which can change fast with the wavelength. The mean index rises by 0.5382 from 656 to 486 nm, for an Abbe number of 4.7, which doesn't count, since the crystal absorbs at or near those wavelengths.", "Sunlight (AM1.5G) offers 48.2 mA/cm² above the band gap of 1.00 eV, of which a film 500 nm thick on a mirror, with no reflection at its front, absorbs 33.0 by direct transitions. With only the radiative loss of a perfect absorber with that gap, a film's efficiency would be 21.3%. That is as uncertain as the absorption near the edge.", "The shift exceeds the gap that it corrects, so the strength of the absorption near the edge is uncertain. Where that absorption is strong, the index is uncertain too, even at long wavelengths. In a magnet one shift for all transitions is crude, and those within an ion's own shell, which colour many such crystals, are missing.", "HSE06 can hold up moments and open a false gap in a compound of a 4d or 5d metal that is really a metal, as many ruthenates and molybdates are.", "The remaining notes are on the crystal's structure and ground state.", "The magnetic order is undecided, since the lowest states are too close to rank with confidence.", "The gap depends on the order: in r²SCAN and on the same k-points, another state, with opposed spins and no net moment, has a gap that is 0.11 eV wider.", "In r²SCAN, a gap as narrow as this crystal's is often half the real one, or less."]}, "run_times": {"this_property": ["HSE06 single point with band energies (13 atoms, 3×3×3 k-mesh, bands at 4 k-points, spin-polarised): 46 s on 16 vCPUs (AMD EPYC).", "PBEsol+U single point (13 atoms, 16 k-points, spin-polarised): 7 s on 4 vCPUs (AMD EPYC).", "HSE06 single point (13 atoms, 3×3×3 k-mesh, spin-polarised): 38 s on 16 vCPUs (AMD EPYC).", "r²SCAN single point with independent-particle optics (13 atoms, 6×6×6 k-mesh, 67 empty bands, spin-polarised): 11 min on 4 vCPUs (AMD EPYC).", "r²SCAN single point with independent-particle optics (13 atoms, 6×6×6 k-mesh, 1 k-point for the optics, 36 empty bands, spin-polarised): 28 s on 16 vCPUs (Intel Xeon).", "Together these used 75 vCPU-minutes."]}}